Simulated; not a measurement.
{"formula": "C13H9CdN5S5", "space_group": "P-1", "property": "refractive index and optical absorption", "method": {"name": "r²SCAN+rVV10 by independent particles, moved to HSE06's gap, without excitons, local fields, phonons or spin–orbit coupling", "program": "dft", "known_error": "In our tests on 54 crystals with direct gaps over 1.2 eV, it missed the refractive index measured below the gap by 3% on average, while Abbe numbers were about a quarter too high, and absorption near the edge was often only half the measured."}, "notes": ["Local fields would lower the index and the absorption most for light polarised perpendicular to its layers. In our tests on four layered semiconductors, that index less the one within the layers was 0.2 to 0.6 too high, so a large birefringence may be half the real one, and a small one many times too small or of the wrong sign.", "The onsets share the error of HSE06's gap. In our tests on 150 semiconductors to which it gave 1 to 4 eV, HSE06 missed the measured gap by 0.3 eV on average, and was up to about 1 eV too narrow in ionic ones.", "Coordinates of k are in the reciprocal axes of the conventional cell.", "The remaining notes are on the crystal's structure and ground state.", "The gap in r²SCAN+rVV10 is typically 20 to 30% too narrow, by our tests."], "structure": {"cell": {"a": 8.02, "b": 10.531, "c": 11.626, "alpha": 80.63, "beta": 74.51, "gamma": 71.71}, "sites": [["Cd", "2i", 0.1859, 0.2055, 0.4551], ["C", "2i", 0.0432, 0.7906, 0.154], ["C", "2i", 0.0577, 0.8255, 0.913], ["C", "2i", 0.0611, 0.4722, 0.6275], ["C", "2i", 0.0822, 0.2103, 1.0017], ["C", "2i", 0.145, 0.9222, 0.3868], ["C", "2i", 0.1875, 0.8285, 0.0758], ["C", "2i", 0.1943, 0.8464, 0.9539], ["C", "2i", 0.376, 0.5428, 0.3379], ["C", "2i", 0.3746, 0.9423, 0.6235], ["C", "2i", 0.4078, 0.399, 0.8311], ["C", "2i", 0.4078, 0.6271, 0.4047], ["C", "2i", 0.4703, 0.3013, 0.6502], ["C", "2i", 0.4664, 0.5306, 0.2185], ["N", "2i", 0.0713, 0.8479, 0.4497], ["N", "2i", 0.0901, 0.227, 0.8843], ["N", "2i", 0.124, 0.3779, 0.5721], ["N", "2i", 0.3055, 0.0571, 0.6046], ["N", "2i", 0.3799, 0.318, 0.7642], ["H", "2i", 0.0312, 0.7755, 0.2501], ["H", "2i", 0.059, 0.8365, 0.8186], ["H", "2i", 0.2906, 0.8451, 0.1108], ["H", "2i", 0.3054, 0.8747, 0.89], ["H", "2i", 0.2734, 0.2721, 0.8025], ["H", "2i", 0.2775, 0.4884, 0.3783], ["H", "2i", 0.3367, 0.6405, 0.4969], ["H", "2i", 0.4402, 0.2305, 0.6068], ["H", "2i", 0.4397, 0.4683, 0.1641], ["S", "2i", 0.0263, 0.3998, 0.2915], ["S", "2i", 0.2562, 0.0199, 0.2977], ["S", "2i", 0.269, 0.2286, 0.047], ["S", "2i", 0.2764, 0.4195, 0.9783], ["S", "2i", 0.4701, 0.7825, 0.6525]], "relaxed_in": "r²SCAN+rVV10", "starting_structure": "a measured one from the Crystallography Open Database"}, "values": {"refractive_index_at_long_wavelengths": 1.89, "electronic_permittivity": 3.58, "refractive_index_at_589_nm": 1.96, "refractive_index_at_589_nm_by_polarisation": {"at 33° from a": 1.82, "at 35° from c": 1.97, "at 38° from b": 2.08}, "birefringence_at_long_wavelengths": 0.231, "birefringence_at_589_nm": 0.259, "abbe_number": 17, "onset_of_direct_absorption_at_1_per_μm_eV": 3.26, "onset_above_band_gap_eV": 0.01, "onset_of_direct_absorption_at_10_per_μm_eV": 4.07, "direct_absorption_at_589_nm_per_μm": 0, "efficiency_of_an_ideal_solar_cell_0.5_μm_thick_by_direct_absorption_percent": 2.3}, "ground_state": {"method": "r²SCAN+rVV10", "program": "dft", "energy_above_hull_meV_per_atom": 249, "magnetic_order": "none"}, "notes_on_the_results": {"notes": ["Every transition is moved up by 0.81 eV, which makes the least direct gap 3.26 eV, as in HSE06. That is also its band gap.", "The transition across r²SCAN+rVV10's least direct gap, at a point near k = (0.18, 0.28, 0.23), is weak: its Kane energy 2|p|²/m is 0.02 eV, as a mean over polarisations. The first transition at that point whose mean Kane energy is 1 eV or more lies 1.52 eV higher.", "Some polarisation reaches 1 per μm at 3.26 eV, and at 3.38 eV all of them do, a spread of 0.12 eV. The first polarisation lies at 27° from c and the last along a, 89° apart.", "Up to 10 eV, the mean ε₂, smoothed by 0.1 eV, has peaks of 0.49 at 3.4 eV, 1.7 at 4.2 eV and 5.8 at 6.3 eV.", "The remaining notes are on the crystal's structure and ground state.", "Its volume ends 6% smaller than in the measured structure from which it began. The calculation leaves out thermal and zero-point expansion."]}, "run_times": {"this_property": ["HSE06 single point with band energies (66 atoms, 8 k-points, bands at 7 k-points): 51 s on 32 vCPUs (AMD EPYC).", "r²SCAN+rVV10 single point with independent-particle optics (66 atoms, 18 k-points, 328 bands, k·p interpolation between the k-points): 38 s on 16 vCPUs (AMD EPYC).", "r²SCAN+rVV10 single point with independent-particle optics (66 atoms, 18 k-points, 1 k-point for the optics, 92 empty bands): 47 s on 16 vCPUs (AMD EPYC).", "Together these used 50 vCPU-minutes."]}}